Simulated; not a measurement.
{"formula": "Ba2SrF6", "space_group": "Immm", "property": "elastic stiffness", "method": {"name": "r²SCAN, from the stresses under strains of about 1% with the atoms relaxed, at 0 K", "program": "dft", "known_error": "In our tests of r²SCAN on semiconductors and insulators without moments, the bulk modulus was typically 6% from the measured one (167 crystals), and the shear modulus 4%, mostly too high (57)."}, "notes": ["The constants are the independent ones, in Voigt's notation, with x along a and y in the plane of a and b.", "The first three moduli are a polycrystal's, as Hill's means of Reuss's and Voigt's bounds, and they give the sound speeds and the Debye temperature. The hydrostatic bulk modulus is a single crystal's, in the limit of zero pressure. The minimum conductivity is Cahill's estimate of what vibrations alone would carry in the same solid fully disordered, at high temperature, and isn't the crystal's.", "An elastically stable crystal can still have unstable vibrations.", "The remaining notes are on the crystal's structure and ground state.", "The gap of a halide in r²SCAN is typically 25 to 35% too narrow, by our tests."], "structure": {"cell": {"a": 4.285, "b": 6.078, "c": 12.823}, "sites": [["Ba", "4i", 0, 0, 0.3352], ["Sr", "2a", 0, 0, 0], ["F", "4h", 0, 0.2662, 0.5], ["F", "8l", 0, 0.2416, 0.1601]], "relaxed_in": "r²SCAN", "starting_structure": "a calculated one from the Alexandria database"}, "values": {"bulk_modulus_GPa": 64.9, "shear_modulus_GPa": 27.7, "young_modulus_GPa": 72.7, "poisson_ratio": 0.31, "elastically_stable": true, "elastic_constants_GPa": {"C11": 100, "C12": 46.6, "C13": 45.3, "C22": 105, "C23": 46.5, "C33": 102, "C44": 27.9, "C55": 27.8, "C66": 26.5}, "density_g_per_cm3": 4.74, "hydrostatic_bulk_modulus_GPa": 64.9, "bulk_modulus_bounds_GPa": [64.9, 64.9], "shear_modulus_bounds_GPa": [27.7, 27.7], "universal_anisotropy_index": 0.0, "bulk_over_shear_modulus": 2.34, "young_moduli_along_x_y_z_GPa": [72.0, 75.4, 73.8], "linear_compressibilities_along_x_y_z_per_TPa": [5.39, 4.83, 5.21], "longitudinal_sound_speed_km_per_s": 4.64, "transverse_sound_speed_km_per_s": 2.42, "mean_sound_speed_km_per_s": 2.71, "debye_temperature_K": 304, "minimum_lattice_thermal_conductivity_W_per_m_K": 0.75}, "ground_state": {"method": "r²SCAN", "program": "dft", "energy_above_hull_meV_per_atom": 12, "magnetic_order": "none"}, "run_times": {"this_property": ["r²SCAN relaxation in a fixed cell for the elastic constants, 6 runs (9 atoms, 120 k-points): from 5 s (4 steps) to 13 s (3 steps) on 16 vCPUs (AMD EPYC), summing to 45 s."]}}